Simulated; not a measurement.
{"material": "amorphous Si₀.₆Ti₀.₄O₁.₂₂N₀.₅₂ on GaN", "family": "amorphous insulators on GaN and silicon carbide", "design": {"channel": "GaN", "host": "Si", "guest": "Ti", "share": 0.4, "nitrogen": 0.3}, "what": "one periodic stack of amorphous Si₀.₆Ti₀.₄O₁.₂₂N₀.₅₂ and GaN(0001), with two interfaces", "formula": "Ga120Ti18H18N146O60Si27", "method": "Quenched from the melt with the learned potential PET-MAD, and partly relaxed in r²SCAN with the channel's inner planes held. The barriers use this stack's line-up, HSE06 edges for the channel, and dielectric-dependent PBE0 edges for the vibrating glass. The channel is two mirrored halves, whose backs are capped with hydrogen and face each other across a gap.", "check_against_measurements": {"summary": "Barriers for holes were compared with 18 photoemission values from three groups, mostly of simple oxides on GaN. A change of insulator within one group's values was 0.63 eV off, against 1.03 eV for predicting no change, but among the metal oxides alone it was hardly better than predicting no change. Barriers for electrons failed the same check (1.6 eV off, no better than no change), and oxynitrides, the interface's own dipole and the other properties are unchecked.", "properties": {"barrier for holes": {"bar": "missed, with an error in a change of 0.63 eV, where 0.5 was allowed and predicting no change gives 1.03", "least_change_taken_as_resolved": "0.65 eV"}}, "failed": {"barrier for electrons": "an error in a change of 1.63 eV, against a bar of 0.50 and 1.60 for predicting no change"}}, "known_limit": "Against 12 measured cases on GaN and SiC, ten of this method's conduction edges were within about 0.8 eV, as often high as low. MgO's was about 3 eV too low, and that of an oxide of Al and Ti 1.5 eV too high. So a change in the barrier for electrons between insulators was no better than predicting none.", "caveats": ["By our own rule, a cell is partly crystallised if its cations' strongest Bragg peak is over half a perfect crystal's. Glassy ones have 0.15 to 0.4 of it, and some lie between.", "The hybrid's gaps of these glasses can miss those of real films by about 2 eV either way. Silica's is 9.9 eV against a measured 8.9 (Afanas'ev and Stesmans, 2000), and MgO's barriers on GaN are 2.3 eV for holes and 0.1 for electrons, against a measured 1.2 and 2.8 (Supardan and colleagues, 2019)."], "against_photoemission": "This very pair wasn't compared. In the check's SiO₂ on GaN, the barrier for holes is within 0.1 eV of the median of 2 series of measurements (whose values span 1.2 eV). Nitrogen moves the valence edge, and this design may miss by another amount.", "quench_ps": 13.8, "partly_crystallised": false, "strongest_bragg_peak_of_the_cations": 0.207, "barriers_ev": {"electrons": 1.534, "holes": -0.029}, "r2scan_gap_at_one_k_point_ev": 0.505, "largest_force_left_ev_angstrom": 0.098, "structure_from_learned_potential": {"lattice_angstrom": [[9.567, 5.524, 0.0], [-9.567, 5.524, 0.0], [0.0, 0.0, 47.32]], "sites_fractional": [["Ga", 0.9947, 0.4979, 0.592], ["Ga", 0.1646, 0.8328, 0.5928], ["Ga", 0.9996, 0.0067, 0.5927], ["Ga", 0.1652, 0.3367, 0.5918], ["Ga", 0.3293, 0.6699, 0.5908], ["Ga", 0.323, 0.1613, 0.5949], ["Ga", 0.4932, 0.5033, 0.5955], ["Ga", 0.6678, 0.8349, 0.593], ["Ga", 0.4953, 0.0017, 0.59], ["Ga", 0.6629, 0.3303, 0.5913], ["Ga", 0.8226, 0.6562, 0.5947], ["Ga", 0.8305, 0.1656, 0.5893], ["N", 0.161, 0.6645, 0.5788], ["N", 0.3276, 0.0004, 0.5786], ["N", 0.1664, 0.1711, 0.5785], ["N", 0.3329, 0.5047, 0.5783], ["N", 0.4996, 0.8344, 0.5798], ["N", 0.4944, 0.3326, 0.5826], ["N", 0.663, 0.6649, 0.5806], ["N", 0.8309, 0.9997, 0.5778], ["N", 0.6651, 0.168, 0.5775], ["N", 0.8274, 0.4973, 0.5785], ["N", 0.9924, 0.8297, 0.5823], ["N", 0.9962, 0.3328, 0.579], ["Ga", 0.166, 0.6664, 0.5376], ["Ga", 0.332, 0.0005, 0.5377], ["Ga", 0.167, 0.1674, 0.5378], ["Ga", 0.3339, 0.5006, 0.5377], ["Ga", 0.5006, 0.8332, 0.5378], ["Ga", 0.4983, 0.3332, 0.5391], ["Ga", 0.6662, 0.666, 0.5387], ["Ga", 0.8333, 0.9995, 0.5372], ["Ga", 0.6668, 0.1673, 0.5367], ["Ga", 0.8327, 0.5001, 0.5376], ["Ga", 0.9985, 0.8325, 0.5391], ["Ga", 0.0002, 0.3337, 0.5376], ["N", 0.0, 0.5, 0.5245], ["N", 0.1667, 0.8333, 0.5245], ["N", 0.0, 0.0, 0.5245], ["N", 0.1667, 0.3333, 0.5245], ["N", 0.3333, 0.6667, 0.5245], ["N", 0.3333, 0.1667, 0.5245], ["N", 0.5, 0.5, 0.5245], ["N", 0.6667, 0.8333, 0.5245], ["N", 0.5, 0.0, 0.5245], ["N", 0.6667, 0.3333, 0.5245], ["N", 0.8333, 0.6667, 0.5245], ["N", 0.8333, 0.1667, 0.5245], ["Ga", 0.0, 0.5, 0.4832], ["Ga", 0.1667, 0.8333, 0.4832], ["Ga", 0.0, 0.0, 0.4832], ["Ga", 0.1667, 0.3333, 0.4832], ["Ga", 0.3333, 0.6667, 0.4832], ["Ga", 0.3333, 0.1667, 0.4832], ["Ga", 0.5, 0.5, 0.4832], ["Ga", 0.6667, 0.8333, 0.4832], ["Ga", 0.5, 0.0, 0.4832], ["Ga", 0.6667, 0.3333, 0.4832], ["Ga", 0.8333, 0.6667, 0.4832], ["Ga", 0.8333, 0.1667, 0.4832], ["N", 0.1667, 0.6667, 0.4696], ["N", 0.3333, 1.0, 0.4696], ["N", 0.1667, 0.1667, 0.4696], ["N", 0.3333, 0.5, 0.4696], ["N", 0.5, 0.8333, 0.4696], ["N", 0.5, 0.3333, 0.4696], ["N", 0.6667, 0.6667, 0.4696], ["N", 0.8333, 1.0, 0.4696], ["N", 0.6667, 0.1667, 0.4696], ["N", 0.8333, 0.5, 0.4696], ["N", 0.0, 0.8333, 0.4696], ["N", 1.0, 0.3333, 0.4696], ["Ga", 0.1667, 0.6667, 0.4283], ["Ga", 0.3333, 1.0, 0.4283], ["Ga", 0.1667, 0.1667, 0.4283], ["Ga", 0.3333, 0.5, 0.4283], ["Ga", 0.5, 0.8333, 0.4283], ["Ga", 0.5, 0.3333, 0.4283], ["Ga", 0.6667, 0.6667, 0.4283], ["Ga", 0.8333, 1.0, 0.4283], ["Ga", 0.6667, 0.1667, 0.4283], ["Ga", 0.8333, 0.5, 0.4283], ["Ga", 0.0, 0.8333, 0.4283], ["Ga", 1.0, 0.3333, 0.4283], ["N", 0.0, 0.5, 0.4148], ["N", 0.1667, 0.8333, 0.4148], ["N", 0.0, 0.0, 0.4148], ["N", 0.1667, 0.3333, 0.4148], ["N", 0.3333, 0.6667, 0.4148], ["N", 0.3333, 0.1667, 0.4148], ["N", 0.5, 0.5, 0.4148], ["N", 0.6667, 0.8333, 0.4148], ["N", 0.5, 0.0, 0.4148], ["N", 0.6667, 0.3333, 0.4148], ["N", 0.8333, 0.6667, 0.4148], ["N", 0.8333, 0.1667, 0.4148], ["Ga", 0.0, 0.5, 0.3734], ["Ga", 0.1667, 0.8333, 0.3734], ["Ga", 0.0, 0.0, 0.3734], ["Ga", 0.1667, 0.3333, 0.3734], ["Ga", 0.3333, 0.6667, 0.3734], ["Ga", 0.3333, 0.1667, 0.3734], ["Ga", 0.5, 0.5, 0.3734], ["Ga", 0.6667, 0.8333, 0.3734], ["Ga", 0.5, 0.0, 0.3734], ["Ga", 0.6667, 0.3333, 0.3734], ["Ga", 0.8333, 0.6667, 0.3734], ["Ga", 0.8333, 0.1667, 0.3734], ["N", 0.1667, 0.6667, 0.3599], ["N", 0.3333, 1.0, 0.3599], ["N", 0.1667, 0.1667, 0.3599], ["N", 0.3333, 0.5, 0.3599], ["N", 0.5, 0.8333, 0.3599], ["N", 0.5, 0.3333, 0.3599], ["N", 0.6667, 0.6667, 0.3599], ["N", 0.8333, 1.0, 0.3599], ["N", 0.6667, 0.1667, 0.3599], ["N", 0.8333, 0.5, 0.3599], ["N", 0.0, 0.8333, 0.3599], ["N", 1.0, 0.3333, 0.3599], ["H", 0.3333, 1.0, 0.3383], ["H", 0.1667, 0.1667, 0.3383], ["H", 0.3333, 0.5, 0.3383], ["H", 0.5, 0.8333, 0.3383], ["H", 0.6667, 0.6667, 0.3383], ["H", 0.6667, 0.1667, 0.3383], ["H", 0.8333, 0.5, 0.3383], ["H", 0.0, 0.8333, 0.3383], ["H", 1.0, 0.3333, 0.3383], ["Ga", 0.0054, 0.5018, 0.9997], ["Ga", 0.1689, 0.8351, 0.006], ["Ga", 0.0024, 0.0057, 0.9997], ["Ga", 0.1707, 0.3365, 0.0041], ["Ga", 0.3381, 0.6705, 0.0006], ["Ga", 0.3372, 0.1684, 0.0026], ["Ga", 0.5098, 0.5066, 0.0045], ["Ga", 0.6646, 0.8405, 0.9992], ["Ga", 0.4958, 0.9974, 0.9976], ["Ga", 0.671, 0.3383, 0.9965], ["Ga", 0.8323, 0.6672, 0.9953], ["Ga", 0.8404, 0.173, 0.9966], ["N", 0.1705, 0.6698, 0.0138], ["N", 0.3348, 0.0031, 0.0146], ["N", 0.1713, 0.1685, 0.0149], ["N", 0.3379, 0.5036, 0.0149], ["N", 0.4982, 0.838, 0.015], ["N", 0.5044, 0.3342, 0.0136], ["N", 0.6723, 0.6775, 0.0139], ["N", 0.8364, 0.0056, 0.0122], ["N", 0.6665, 0.1676, 0.0099], ["N", 0.8368, 0.5011, 0.0122], ["N", 1.0, 0.8352, 0.0116], ["N", 0.0038, 0.335, 0.0146], ["Ga", 0.1671, 0.6653, 0.0556], ["Ga", 0.3354, 0.001, 0.056], ["Ga", 0.1669, 0.1663, 0.0558], ["Ga", 0.3341, 0.5011, 0.0559], ["Ga", 0.5002, 0.8342, 0.0551], ["Ga", 0.5017, 0.3333, 0.0553], ["Ga", 0.6691, 0.67, 0.0548], ["Ga", 0.8331, 0.0013, 0.0539], ["Ga", 0.667, 0.167, 0.053], ["Ga", 0.8334, 0.5001, 0.0536], ["Ga", 0.9975, 0.8328, 0.0546], ["Ga", 0.9991, 0.3329, 0.0552], ["N", 0.0, 0.5, 0.0684], ["N", 0.1667, 0.8333, 0.0684], ["N", 0.0, 0.0, 0.0684], ["N", 0.1667, 0.3333, 0.0684], ["N", 0.3333, 0.6667, 0.0684], ["N", 0.3333, 0.1667, 0.0684], ["N", 0.5, 0.5, 0.0684], ["N", 0.6667, 0.8333, 0.0684], ["N", 0.5, 0.0, 0.0684], ["N", 0.6667, 0.3333, 0.0684], ["N", 0.8333, 0.6667, 0.0684], ["N", 0.8333, 0.1667, 0.0684], ["Ga", 0.0, 0.5, 0.1098], ["Ga", 0.1667, 0.8333, 0.1098], ["Ga", 0.0, 0.0, 0.1098], ["Ga", 0.1667, 0.3333, 0.1098], ["Ga", 0.3333, 0.6667, 0.1098], ["Ga", 0.3333, 0.1667, 0.1098], ["Ga", 0.5, 0.5, 0.1098], ["Ga", 0.6667, 0.8333, 0.1098], ["Ga", 0.5, 0.0, 0.1098], ["Ga", 0.6667, 0.3333, 0.1098], ["Ga", 0.8333, 0.6667, 0.1098], ["Ga", 0.8333, 0.1667, 0.1098], ["N", 0.1667, 0.6667, 0.1233], ["N", 0.3333, 1.0, 0.1233], ["N", 0.1667, 0.1667, 0.1233], ["N", 0.3333, 0.5, 0.1233], ["N", 0.5, 0.8333, 0.1233], ["N", 0.5, 0.3333, 0.1233], ["N", 0.6667, 0.6667, 0.1233], ["N", 0.8333, 1.0, 0.1233], ["N", 0.6667, 0.1667, 0.1233], ["N", 0.8333, 0.5, 0.1233], ["N", 0.0, 0.8333, 0.1233], ["N", 1.0, 0.3333, 0.1233], ["Ga", 0.1667, 0.6667, 0.1647], ["Ga", 0.3333, 1.0, 0.1647], ["Ga", 0.1667, 0.1667, 0.1647], ["Ga", 0.3333, 0.5, 0.1647], ["Ga", 0.5, 0.8333, 0.1647], ["Ga", 0.5, 0.3333, 0.1647], ["Ga", 0.6667, 0.6667, 0.1647], ["Ga", 0.8333, 1.0, 0.1647], ["Ga", 0.6667, 0.1667, 0.1647], ["Ga", 0.8333, 0.5, 0.1647], ["Ga", 0.0, 0.8333, 0.1647], ["Ga", 1.0, 0.3333, 0.1647], ["N", 0.0, 0.5, 0.1782], ["N", 0.1667, 0.8333, 0.1782], ["N", 0.0, 0.0, 0.1782], ["N", 0.1667, 0.3333, 0.1782], ["N", 0.3333, 0.6667, 0.1782], ["N", 0.3333, 0.1667, 0.1782], ["N", 0.5, 0.5, 0.1782], ["N", 0.6667, 0.8333, 0.1782], ["N", 0.5, 0.0, 0.1782], ["N", 0.6667, 0.3333, 0.1782], ["N", 0.8333, 0.6667, 0.1782], ["N", 0.8333, 0.1667, 0.1782], ["Ga", 0.0, 0.5, 0.2195], ["Ga", 0.1667, 0.8333, 0.2195], ["Ga", 0.0, 0.0, 0.2195], ["Ga", 0.1667, 0.3333, 0.2195], ["Ga", 0.3333, 0.6667, 0.2195], ["Ga", 0.3333, 0.1667, 0.2195], ["Ga", 0.5, 0.5, 0.2195], ["Ga", 0.6667, 0.8333, 0.2195], ["Ga", 0.5, 0.0, 0.2195], ["Ga", 0.6667, 0.3333, 0.2195], ["Ga", 0.8333, 0.6667, 0.2195], ["Ga", 0.8333, 0.1667, 0.2195], ["N", 0.1667, 0.6667, 0.2331], ["N", 0.3333, 1.0, 0.2331], ["N", 0.1667, 0.1667, 0.2331], ["N", 0.3333, 0.5, 0.2331], ["N", 0.5, 0.8333, 0.2331], ["N", 0.5, 0.3333, 0.2331], ["N", 0.6667, 0.6667, 0.2331], ["N", 0.8333, 1.0, 0.2331], ["N", 0.6667, 0.1667, 0.2331], ["N", 0.8333, 0.5, 0.2331], ["N", 0.0, 0.8333, 0.2331], ["N", 1.0, 0.3333, 0.2331], ["H", 0.3333, 1.0, 0.2546], ["H", 0.1667, 0.1667, 0.2546], ["H", 0.3333, 0.5, 0.2546], ["H", 0.5, 0.8333, 0.2546], ["H", 0.6667, 0.6667, 0.2546], ["H", 0.6667, 0.1667, 0.2546], ["H", 0.8333, 0.5, 0.2546], ["H", 0.0, 0.8333, 0.2546], ["H", 1.0, 0.3333, 0.2546], ["O", 0.3387, 0.168, 0.817], ["Ti", 0.1238, 0.2839, 0.7024], ["Si", 0.8208, 0.4678, 0.6457], ["O", 0.3184, 0.6755, 0.6332], ["Si", 0.1144, 0.5062, 0.6852], ["Si", 0.2066, 0.3611, 0.8413], ["O", 0.3633, 0.8749, 0.6748], ["N", 0.696, 0.6308, 0.7475], ["O", 0.639, 0.2367, 0.7752], ["Si", 0.1887, 0.1789, 0.9504], ["Ti", 0.7991, 0.2255, 0.7689], ["O", 0.9055, 0.7034, 0.7992], ["O", 0.1923, 0.2102, 0.9172], ["O", 0.4154, 0.1154, 0.6997], ["O", 0.0793, 0.3714, 0.918], ["N", 0.5374, 0.947, 0.7211], ["O", 0.0872, 0.1955, 0.8421], ["O", 0.1811, 0.396, 0.6284], ["O", 0.5087, 0.5002, 0.9636], ["Si", 0.4852, 0.8343, 0.9486], ["Si", 0.3635, 0.0336, 0.9376], ["O", 0.262, 0.0407, 0.8704], ["Ti", 0.4816, 0.4795, 0.8843], ["Si", 0.3137, 0.5215, 0.6437], ["O", 0.3094, 0.1334, 0.9596], ["N", 0.2699, 0.5155, 0.6787], ["N", 0.9999, 0.0612, 0.6305], ["O", 0.878, 0.1178, 0.7747], ["Ti", 0.6901, 0.2583, 0.9148], ["N", 0.8164, 0.487, 0.7405], ["Ti", 0.726, 0.0426, 0.7073], ["N", 0.1121, 0.6965, 0.7573], ["O", 0.8221, 0.6482, 0.8592], ["N", 0.9129, 0.5039, 0.8346], ["Si", 0.3735, 0.5131, 0.9532], ["N", 0.3518, 0.6619, 0.7317], ["Ti", 0.0696, 0.512, 0.8057], ["O", 0.3583, 0.4845, 0.9195], ["O", 0.889, 0.2316, 0.9602], ["O", 0.0132, 0.9273, 0.8832], ["Si", 0.6549, 0.1411, 0.6438], ["O", 0.9596, 0.4948, 0.6298], ["O", 0.1846, 0.5197, 0.7766], ["Ti", 0.9135, 0.8758, 0.6953], ["Si", 0.1482, 0.8998, 0.8897], ["O", 0.0268, 0.1387, 0.7274], ["O", 0.579, 0.4167, 0.8026], ["Si", 0.4747, 0.0077, 0.6941], ["O", 0.2216, 0.9517, 0.7809], ["O", 0.5149, 0.0382, 0.6276], ["N", 0.939, 0.7613, 0.7202], ["O", 0.6048, 0.8148, 0.7619], ["O", 0.3353, 0.4007, 0.8192], ["O", 0.5045, 0.3562, 0.854], ["N", 0.797, 0.6493, 0.9576], ["Ti", 0.6033, 0.5813, 0.6641], ["Ti", 0.754, 0.5908, 0.7139], ["O", 0.043, 0.0649, 0.9626], ["Si", 0.2062, 0.3588, 0.9057], ["O", 0.7818, 0.8344, 0.8251], ["O", 0.3189, 0.395, 0.718], ["O", 0.7158, 0.9114, 0.8795], ["O", 0.6365, 0.8919, 0.9639], ["Si", 0.7348, 0.8017, 0.7508], ["Si", 0.4386, 0.3381, 0.8217], ["O", 0.7143, 0.8629, 0.631], ["N", 0.1504, 0.1548, 0.7769], ["O", 0.1939, 0.2151, 0.6767], ["Si", 0.6596, 0.507, 0.9465], ["Ti", 0.4277, 0.289, 0.7066], ["N", 0.5723, 0.4321, 0.6876], ["O", 0.2127, 0.924, 0.9214], ["O", 0.6952, 0.3051, 0.6338], ["Si", 0.2523, 0.7653, 0.6527], ["O", 0.844, 0.0172, 0.6769], ["Si", 0.38, 0.5642, 0.7077], ["N", 0.5211, 0.0047, 0.8696], ["Si", 0.6128, 0.9645, 0.8928], ["Si", 0.2341, 0.8124, 0.7826], ["O", 0.8644, 0.4013, 0.9241], ["Si", 0.9033, 0.8503, 0.804], ["Ti", 0.9401, 0.694, 0.7569], ["O", 0.0045, 0.3357, 0.68], ["O", 0.5022, 0.8399, 0.9146], ["Ti", 0.739, 0.45, 0.8521], ["N", 0.8028, 0.2153, 0.7285], ["O", 0.7107, 0.1061, 0.9116], ["O", 0.155, 0.7177, 0.8123], ["O", 0.5313, 0.6465, 0.693], ["N", 0.0793, 0.4856, 0.7208], ["N", 0.688, 0.305, 0.8762], ["N", 0.4771, 0.1476, 0.9141], ["Si", 0.1992, 0.0674, 0.7969], ["O", 0.7819, 0.7142, 0.6781], ["O", 0.6067, 0.4885, 0.9136], ["Ti", 0.9986, 0.6904, 0.8394], ["O", 0.1251, 0.6438, 0.6713], ["O", 0.7774, 0.8954, 0.7213], ["O", 0.0622, 0.5051, 0.9634], ["O", 0.9181, 0.3867, 0.7843], ["N", 0.0627, 0.9519, 0.8212], ["O", 0.4963, 0.3186, 0.742], ["Ti", 0.1097, 0.054, 0.8546], ["Si", 0.1378, 0.0872, 0.6519], ["N", 0.4684, 0.5343, 0.6346], ["N", 0.8955, 0.8943, 0.769], ["Ti", 0.7368, 0.7752, 0.8624], ["O", 0.2722, 0.1278, 0.6324], ["N", 0.2748, 0.3904, 0.8737], ["O", 0.0724, 0.9534, 0.6733], ["N", 0.6385, 0.1008, 0.6778], ["N", 0.5609, 0.6332, 0.8649], ["O", 0.2408, 0.3451, 0.9647], ["O", 0.1929, 0.8282, 0.6304], ["O", 0.6421, 0.3547, 0.9576], ["O", 0.7585, 0.5652, 0.6325], ["Si", 0.471, 0.8218, 0.7484], ["O", 0.1288, 0.4444, 0.8326], ["Ti", 0.6368, 0.3929, 0.7664], ["Si", 0.1868, 0.5964, 0.7471], ["Si", 0.9969, 0.0843, 0.7622], ["O", 0.7936, 0.1318, 0.6306], ["O", 0.1083, 0.7587, 0.8729], ["Ti", 0.4796, 0.1361, 0.8739], ["Ti", 0.875, 0.3927, 0.7143], ["Si", 0.8382, 0.0116, 0.643], ["N", 0.3892, 0.846, 0.7743], ["Si", 0.9727, 0.3759, 0.9423], ["N", 0.4196, 0.9452, 0.9595], ["N", 0.3772, 0.6617, 0.9615], ["O", 0.8343, 0.4639, 0.68]]}, "structure_after_r2scan": {"lattice_angstrom": [[9.567, 5.524, 0.0], [-9.567, 5.524, 0.0], [0.0, 0.0, 47.32]], "sites_fractional": [["Ga", 0.9953, 0.4961, 0.5926], ["Ga", 0.1653, 0.8301, 0.5936], ["Ga", 0.9985, 0.0031, 0.5924], ["Ga", 0.1649, 0.3344, 0.5918], ["Ga", 0.3292, 0.6672, 0.5918], ["Ga", 0.3223, 0.1591, 0.5953], ["Ga", 0.4932, 0.5005, 0.5962], ["Ga", 0.6667, 0.8314, 0.5931], ["Ga", 0.4953, 0.0, 0.591], ["Ga", 0.6633, 0.3281, 0.5921], ["Ga", 0.8222, 0.6529, 0.5952], ["Ga", 0.8299, 0.1626, 0.59], ["N", 0.1617, 0.6624, 0.5791], ["N", 0.3278, 0.9983, 0.579], ["N", 0.1659, 0.1688, 0.5784], ["N", 0.3333, 0.5033, 0.5785], ["N", 0.4987, 0.8324, 0.5801], ["N", 0.4946, 0.33, 0.5828], ["N", 0.6629, 0.6621, 0.5807], ["N", 0.8297, 0.9973, 0.5777], ["N", 0.6651, 0.166, 0.5779], ["N", 0.8275, 0.4946, 0.5787], ["N", 0.9932, 0.8267, 0.5822], ["N", 0.9953, 0.3304, 0.5791], ["Ga", 0.1661, 0.6662, 0.538], ["Ga", 0.3321, 0.0003, 0.5382], ["Ga", 0.1671, 0.1673, 0.5379], ["Ga", 0.3341, 0.5007, 0.5379], ["Ga", 0.5002, 0.833, 0.5382], ["Ga", 0.4984, 0.3329, 0.5395], ["Ga", 0.6662, 0.6655, 0.539], ["Ga", 0.8331, 0.9994, 0.5373], ["Ga", 0.6667, 0.1671, 0.5372], ["Ga", 0.8327, 0.4998, 0.5379], ["Ga", 0.9986, 0.8318, 0.5393], ["Ga", 0.9999, 0.3334, 0.5379], ["N", 0.0, 0.5, 0.5245], ["N", 0.1667, 0.8333, 0.5245], ["N", 0.0, 0.0, 0.5245], ["N", 0.1667, 0.3333, 0.5245], ["N", 0.3333, 0.6667, 0.5245], ["N", 0.3333, 0.1667, 0.5245], ["N", 0.5, 0.5, 0.5245], ["N", 0.6667, 0.8333, 0.5245], ["N", 0.5, 0.0, 0.5245], ["N", 0.6667, 0.3333, 0.5245], ["N", 0.8333, 0.6667, 0.5245], ["N", 0.8333, 0.1667, 0.5245], ["Ga", 0.0, 0.5, 0.4832], ["Ga", 0.1667, 0.8333, 0.4832], ["Ga", 0.0, 0.0, 0.4832], ["Ga", 0.1667, 0.3333, 0.4832], ["Ga", 0.3333, 0.6667, 0.4832], ["Ga", 0.3333, 0.1667, 0.4832], ["Ga", 0.5, 0.5, 0.4832], ["Ga", 0.6667, 0.8333, 0.4832], ["Ga", 0.5, 0.0, 0.4832], ["Ga", 0.6667, 0.3333, 0.4832], ["Ga", 0.8333, 0.6667, 0.4832], ["Ga", 0.8333, 0.1667, 0.4832], ["N", 0.1667, 0.6667, 0.4696], ["N", 0.3333, 1.0, 0.4696], ["N", 0.1667, 0.1667, 0.4696], ["N", 0.3333, 0.5, 0.4696], ["N", 0.5, 0.8333, 0.4696], ["N", 0.5, 0.3333, 0.4696], ["N", 0.6667, 0.6667, 0.4696], ["N", 0.8333, 1.0, 0.4696], ["N", 0.6667, 0.1667, 0.4696], ["N", 0.8333, 0.5, 0.4696], ["N", 0.0, 0.8333, 0.4696], ["N", 1.0, 0.3333, 0.4696], ["Ga", 0.1667, 0.6667, 0.4283], ["Ga", 0.3333, 1.0, 0.4283], ["Ga", 0.1667, 0.1667, 0.4283], ["Ga", 0.3333, 0.5, 0.4283], ["Ga", 0.5, 0.8333, 0.4283], ["Ga", 0.5, 0.3333, 0.4283], ["Ga", 0.6667, 0.6667, 0.4283], ["Ga", 0.8333, 1.0, 0.4283], ["Ga", 0.6667, 0.1667, 0.4283], ["Ga", 0.8333, 0.5, 0.4283], ["Ga", 0.0, 0.8333, 0.4283], ["Ga", 1.0, 0.3333, 0.4283], ["N", 0.0, 0.5, 0.4148], ["N", 0.1667, 0.8333, 0.4148], ["N", 0.0, 0.0, 0.4148], ["N", 0.1667, 0.3333, 0.4148], ["N", 0.3333, 0.6667, 0.4148], ["N", 0.3333, 0.1667, 0.4148], ["N", 0.5, 0.5, 0.4148], ["N", 0.6667, 0.8333, 0.4148], ["N", 0.5, 0.0, 0.4148], ["N", 0.6667, 0.3333, 0.4148], ["N", 0.8333, 0.6667, 0.4148], ["N", 0.8333, 0.1667, 0.4148], ["Ga", 0.0, 0.5, 0.3734], ["Ga", 0.1667, 0.8333, 0.3734], ["Ga", 0.0, 0.0, 0.3734], ["Ga", 0.1667, 0.3333, 0.3734], ["Ga", 0.3333, 0.6667, 0.3734], ["Ga", 0.3333, 0.1667, 0.3734], ["Ga", 0.5, 0.5, 0.3734], ["Ga", 0.6667, 0.8333, 0.3734], ["Ga", 0.5, 0.0, 0.3734], ["Ga", 0.6667, 0.3333, 0.3734], ["Ga", 0.8333, 0.6667, 0.3734], ["Ga", 0.8333, 0.1667, 0.3734], ["N", 0.1667, 0.6667, 0.3599], ["N", 0.3333, 1.0, 0.3599], ["N", 0.1667, 0.1667, 0.3599], ["N", 0.3333, 0.5, 0.3599], ["N", 0.5, 0.8333, 0.3599], ["N", 0.5, 0.3333, 0.3599], ["N", 0.6667, 0.6667, 0.3599], ["N", 0.8333, 1.0, 0.3599], ["N", 0.6667, 0.1667, 0.3599], ["N", 0.8333, 0.5, 0.3599], ["N", 0.0, 0.8333, 0.3599], ["N", 1.0, 0.3333, 0.3599], ["H", 0.3333, 1.0, 0.3383], ["H", 0.1667, 0.1667, 0.3383], ["H", 0.3333, 0.5, 0.3383], ["H", 0.5, 0.8333, 0.3383], ["H", 0.6667, 0.6667, 0.3383], ["H", 0.6667, 0.1667, 0.3383], ["H", 0.8333, 0.5, 0.3383], ["H", 0.0, 0.8333, 0.3383], ["H", 1.0, 0.3333, 0.3383], ["Ga", 0.0056, 0.5001, 0.9993], ["Ga", 0.1702, 0.8347, 0.0051], ["Ga", 0.0036, 0.0046, 0.9997], ["Ga", 0.1718, 0.3353, 0.0037], ["Ga", 0.3393, 0.6692, 0.9999], ["Ga", 0.3394, 0.168, 0.002], ["Ga", 0.5102, 0.5056, 0.0039], ["Ga", 0.6657, 0.8393, 0.9991], ["Ga", 0.4972, 0.9962, 0.9971], ["Ga", 0.672, 0.338, 0.9971], ["Ga", 0.8325, 0.6656, 0.9948], ["Ga", 0.8407, 0.1721, 0.9966], ["N", 0.1715, 0.6688, 0.0134], ["N", 0.3361, 0.0024, 0.0143], ["N", 0.1734, 0.1683, 0.0148], ["N", 0.3385, 0.5026, 0.0148], ["N", 0.4988, 0.8367, 0.0148], ["N", 0.5046, 0.3339, 0.0139], ["N", 0.6723, 0.6762, 0.0139], ["N", 0.8375, 0.0049, 0.0122], ["N", 0.6675, 0.1666, 0.0102], ["N", 0.8388, 0.5006, 0.0125], ["N", 0.0011, 0.8342, 0.0117], ["N", 0.005, 0.3339, 0.0144], ["Ga", 0.1672, 0.6653, 0.0551], ["Ga", 0.3354, 0.001, 0.0556], ["Ga", 0.1673, 0.1665, 0.0556], ["Ga", 0.3342, 0.5011, 0.0556], ["Ga", 0.5001, 0.8342, 0.0548], ["Ga", 0.5014, 0.3333, 0.0552], ["Ga", 0.6689, 0.6698, 0.0546], ["Ga", 0.8332, 0.0012, 0.0538], ["Ga", 0.667, 0.1667, 0.0528], ["Ga", 0.8337, 0.5001, 0.0536], ["Ga", 0.9977, 0.8325, 0.0543], ["Ga", 0.9993, 0.3328, 0.055], ["N", 0.0, 0.5, 0.0684], ["N", 0.1667, 0.8333, 0.0684], ["N", 0.0, 0.0, 0.0684], ["N", 0.1667, 0.3333, 0.0684], ["N", 0.3333, 0.6667, 0.0684], ["N", 0.3333, 0.1667, 0.0684], ["N", 0.5, 0.5, 0.0684], ["N", 0.6667, 0.8333, 0.0684], ["N", 0.5, 0.0, 0.0684], ["N", 0.6667, 0.3333, 0.0684], ["N", 0.8333, 0.6667, 0.0684], ["N", 0.8333, 0.1667, 0.0684], ["Ga", 0.0, 0.5, 0.1098], ["Ga", 0.1667, 0.8333, 0.1098], ["Ga", 0.0, 0.0, 0.1098], ["Ga", 0.1667, 0.3333, 0.1098], ["Ga", 0.3333, 0.6667, 0.1098], ["Ga", 0.3333, 0.1667, 0.1098], ["Ga", 0.5, 0.5, 0.1098], ["Ga", 0.6667, 0.8333, 0.1098], ["Ga", 0.5, 0.0, 0.1098], ["Ga", 0.6667, 0.3333, 0.1098], ["Ga", 0.8333, 0.6667, 0.1098], ["Ga", 0.8333, 0.1667, 0.1098], ["N", 0.1667, 0.6667, 0.1233], ["N", 0.3333, 1.0, 0.1233], ["N", 0.1667, 0.1667, 0.1233], ["N", 0.3333, 0.5, 0.1233], ["N", 0.5, 0.8333, 0.1233], ["N", 0.5, 0.3333, 0.1233], ["N", 0.6667, 0.6667, 0.1233], ["N", 0.8333, 1.0, 0.1233], ["N", 0.6667, 0.1667, 0.1233], ["N", 0.8333, 0.5, 0.1233], ["N", 0.0, 0.8333, 0.1233], ["N", 1.0, 0.3333, 0.1233], ["Ga", 0.1667, 0.6667, 0.1647], ["Ga", 0.3333, 1.0, 0.1647], ["Ga", 0.1667, 0.1667, 0.1647], ["Ga", 0.3333, 0.5, 0.1647], ["Ga", 0.5, 0.8333, 0.1647], ["Ga", 0.5, 0.3333, 0.1647], ["Ga", 0.6667, 0.6667, 0.1647], ["Ga", 0.8333, 1.0, 0.1647], ["Ga", 0.6667, 0.1667, 0.1647], ["Ga", 0.8333, 0.5, 0.1647], ["Ga", 0.0, 0.8333, 0.1647], ["Ga", 1.0, 0.3333, 0.1647], ["N", 0.0, 0.5, 0.1782], ["N", 0.1667, 0.8333, 0.1782], ["N", 0.0, 0.0, 0.1782], ["N", 0.1667, 0.3333, 0.1782], ["N", 0.3333, 0.6667, 0.1782], ["N", 0.3333, 0.1667, 0.1782], ["N", 0.5, 0.5, 0.1782], ["N", 0.6667, 0.8333, 0.1782], ["N", 0.5, 0.0, 0.1782], ["N", 0.6667, 0.3333, 0.1782], ["N", 0.8333, 0.6667, 0.1782], ["N", 0.8333, 0.1667, 0.1782], ["Ga", 0.0, 0.5, 0.2195], ["Ga", 0.1667, 0.8333, 0.2195], ["Ga", 0.0, 0.0, 0.2195], ["Ga", 0.1667, 0.3333, 0.2195], ["Ga", 0.3333, 0.6667, 0.2195], ["Ga", 0.3333, 0.1667, 0.2195], ["Ga", 0.5, 0.5, 0.2195], ["Ga", 0.6667, 0.8333, 0.2195], ["Ga", 0.5, 0.0, 0.2195], ["Ga", 0.6667, 0.3333, 0.2195], ["Ga", 0.8333, 0.6667, 0.2195], ["Ga", 0.8333, 0.1667, 0.2195], ["N", 0.1667, 0.6667, 0.2331], ["N", 0.3333, 1.0, 0.2331], ["N", 0.1667, 0.1667, 0.2331], ["N", 0.3333, 0.5, 0.2331], ["N", 0.5, 0.8333, 0.2331], ["N", 0.5, 0.3333, 0.2331], ["N", 0.6667, 0.6667, 0.2331], ["N", 0.8333, 1.0, 0.2331], ["N", 0.6667, 0.1667, 0.2331], ["N", 0.8333, 0.5, 0.2331], ["N", 0.0, 0.8333, 0.2331], ["N", 1.0, 0.3333, 0.2331], ["H", 0.3333, 1.0, 0.2546], ["H", 0.1667, 0.1667, 0.2546], ["H", 0.3333, 0.5, 0.2546], ["H", 0.5, 0.8333, 0.2546], ["H", 0.6667, 0.6667, 0.2546], ["H", 0.6667, 0.1667, 0.2546], ["H", 0.8333, 0.5, 0.2546], ["H", 0.0, 0.8333, 0.2546], ["H", 1.0, 0.3333, 0.2546], ["O", 0.3424, 0.1552, 0.8159], ["Ti", 0.1187, 0.2759, 0.7034], ["Si", 0.8234, 0.4646, 0.6464], ["O", 0.3197, 0.6704, 0.6341], ["Si", 0.1162, 0.5009, 0.6858], ["Si", 0.2164, 0.3532, 0.8405], ["O", 0.3676, 0.8722, 0.6756], ["N", 0.7137, 0.6157, 0.7474], ["O", 0.6493, 0.2299, 0.7746], ["Si", 0.1921, 0.1755, 0.9504], ["Ti", 0.8067, 0.2098, 0.7696], ["O", 0.9118, 0.6887, 0.7979], ["O", 0.1944, 0.2048, 0.9173], ["O", 0.4214, 0.1099, 0.7028], ["O", 0.0797, 0.3638, 0.9181], ["N", 0.541, 0.9346, 0.7217], ["O", 0.0953, 0.1879, 0.8395], ["O", 0.1796, 0.3922, 0.6282], ["O", 0.5093, 0.4984, 0.9634], ["Si", 0.4883, 0.8316, 0.9479], ["Si", 0.3716, 0.0334, 0.9364], ["O", 0.2676, 0.0296, 0.8691], ["Ti", 0.4821, 0.4597, 0.8845], ["Si", 0.3135, 0.5134, 0.644], ["O", 0.3148, 0.1325, 0.9591], ["N", 0.2678, 0.5033, 0.6788], ["N", 0.995, 0.0509, 0.6302], ["O", 0.8816, 0.0981, 0.7748], ["Ti", 0.6981, 0.2496, 0.9103], ["N", 0.8305, 0.4733, 0.74], ["Ti", 0.7281, 0.0252, 0.7077], ["N", 0.1194, 0.6819, 0.7572], ["O", 0.824, 0.6345, 0.8566], ["N", 0.9201, 0.4936, 0.8336], ["Si", 0.3746, 0.5099, 0.9523], ["N", 0.3539, 0.6475, 0.7319], ["Ti", 0.0781, 0.5019, 0.8062], ["O", 0.3585, 0.4781, 0.9189], ["O", 0.8867, 0.2261, 0.96], ["O", 0.0225, 0.9274, 0.8823], ["Si", 0.6559, 0.1366, 0.6451], ["O", 0.9634, 0.496, 0.6304], ["O", 0.1913, 0.5053, 0.7773], ["Ti", 0.9198, 0.8633, 0.6951], ["Si", 0.1529, 0.8936, 0.889], ["O", 0.0283, 0.1243, 0.7269], ["O", 0.6007, 0.4019, 0.8072], ["Si", 0.4788, 0.0016, 0.6957], ["O", 0.2291, 0.938, 0.7802], ["O", 0.5161, 0.0364, 0.6284], ["N", 0.9503, 0.7507, 0.7187], ["O", 0.6069, 0.7904, 0.7607], ["O", 0.3472, 0.3922, 0.8189], ["O", 0.494, 0.3311, 0.8553], ["N", 0.7987, 0.6464, 0.9575], ["Ti", 0.6039, 0.5712, 0.6654], ["Ti", 0.7691, 0.5751, 0.7126], ["O", 0.0474, 0.0617, 0.9629], ["Si", 0.2062, 0.3514, 0.9053], ["O", 0.7817, 0.8149, 0.8229], ["O", 0.3211, 0.3818, 0.7174], ["O", 0.7127, 0.8924, 0.8777], ["O", 0.6377, 0.8878, 0.9638], ["Si", 0.7407, 0.7836, 0.7501], ["Si", 0.4447, 0.3232, 0.8222], ["O", 0.7096, 0.8562, 0.6311], ["N", 0.1575, 0.1411, 0.7752], ["O", 0.1726, 0.2081, 0.675], ["Si", 0.6627, 0.5019, 0.9467], ["Ti", 0.4367, 0.2846, 0.7105], ["N", 0.5766, 0.4259, 0.6896], ["O", 0.2193, 0.924, 0.9208], ["O", 0.6989, 0.3014, 0.6347], ["Si", 0.2556, 0.7619, 0.6537], ["O", 0.8433, 0.0082, 0.6768], ["Si", 0.3796, 0.5512, 0.7075], ["N", 0.521, 0.9915, 0.8675], ["Si", 0.6148, 0.9528, 0.8905], ["Si", 0.2421, 0.7992, 0.7825], ["O", 0.8627, 0.3946, 0.9234], ["Si", 0.9077, 0.8351, 0.803], ["Ti", 0.9487, 0.6829, 0.7564], ["O", 0.9938, 0.3353, 0.6798], ["O", 0.5078, 0.8366, 0.914], ["Ti", 0.7377, 0.4378, 0.8469], ["N", 0.812, 0.1972, 0.7287], ["O", 0.7203, 0.0986, 0.9078], ["O", 0.1608, 0.7066, 0.8122], ["O", 0.5301, 0.6379, 0.6925], ["N", 0.0855, 0.4648, 0.7214], ["N", 0.6913, 0.2956, 0.8722], ["N", 0.4867, 0.1439, 0.9127], ["Si", 0.2037, 0.0529, 0.7956], ["O", 0.7841, 0.7013, 0.6786], ["O", 0.6075, 0.4777, 0.914], ["Ti", 0.0038, 0.6796, 0.8391], ["O", 0.1303, 0.6423, 0.6732], ["O", 0.7813, 0.8793, 0.7208], ["O", 0.0595, 0.4984, 0.9631], ["O", 0.9265, 0.3674, 0.785], ["N", 0.0668, 0.9386, 0.82], ["O", 0.5035, 0.3183, 0.7456], ["Ti", 0.1168, 0.0469, 0.8528], ["Si", 0.1336, 0.0817, 0.6515], ["N", 0.4676, 0.5248, 0.6353], ["N", 0.9022, 0.8789, 0.7679], ["Ti", 0.7324, 0.756, 0.8603], ["O", 0.2705, 0.1259, 0.6325], ["N", 0.2757, 0.3747, 0.8735], ["O", 0.0774, 0.9474, 0.6725], ["N", 0.6418, 0.0962, 0.6792], ["N", 0.5606, 0.6104, 0.8638], ["O", 0.2427, 0.3419, 0.9646], ["O", 0.1967, 0.8234, 0.6309], ["O", 0.6405, 0.3509, 0.9592], ["O", 0.7592, 0.5595, 0.6327], ["Si", 0.4746, 0.8055, 0.7489], ["O", 0.1444, 0.4443, 0.8338], ["Ti", 0.656, 0.3906, 0.7673], ["Si", 0.1905, 0.5786, 0.7477], ["Si", 0.0018, 0.0684, 0.7615], ["O", 0.7921, 0.1252, 0.631], ["O", 0.1088, 0.7491, 0.8732], ["Ti", 0.4802, 0.1231, 0.8718], ["Ti", 0.8766, 0.3683, 0.7131], ["Si", 0.8351, 0.0032, 0.643], ["N", 0.3979, 0.8299, 0.7757], ["Si", 0.9708, 0.3695, 0.9417], ["N", 0.4229, 0.9431, 0.959], ["N", 0.3786, 0.6588, 0.9609], ["O", 0.8351, 0.4614, 0.6806]]}, "definitions": "The barrier for holes is the channel's valence edge less the insulator's, and that for electrons is the insulator's conduction edge less the channel's. By our own rule, the glass's valence edge passes over one filled level for every 20 anions, which in oxides usually puts it 0.2 to 0.7 eV under the highest, and with nitrogen can put it further. Its conduction edge passes over up to as many empty levels that are spread over fewer than ten atoms.", "run_times": ["r²SCAN and HSE06 on the channel's crystal (4 atoms): 11 s on 16 vCPUs (Intel Xeon).", "melt, quench and vibrations of the glass with PET-MAD, 6 runs (115 atoms): 2,251 to 2,947 s each on 4 vCPUs (AMD EPYC).", "r²SCAN relaxation of the glass in the DFT code, 6 runs (115 atoms): 205 to 795 s each on 16 vCPUs (AMD EPYC, Intel Xeon).", "levels of the glass in the DFT code, once with HSE06 and twice with dielectric-dependent PBE0, 6 runs (115 atoms): 289 to 1,061 s each on 16 vCPUs (AMD EPYC, Intel Xeon).", "melt and quench of the insulator on the channel with PET-MAD, 10 runs (299 atoms): 1,010 to 1,672 s each on 16 vCPUs (AMD EPYC, Intel Xeon).", "r²SCAN relaxation of the stack in the DFT code, 10 runs (389 atoms): 369 to 965 s each on 16 vCPUs (AMD EPYC, Intel Xeon)."]}